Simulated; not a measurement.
{"formula": "Hf3Ta3N", "space_group": "Fd-3m", "property": "relaxed structure and formation energy", "method": {"name": "r²SCAN", "program": "dft", "known_error": "On alloys and other crystals with few anions or none in our tests, it missed measured formation enthalpies by 0.05 eV per atom and volumes by 1.5% on average. Its competing phases and elements may have used any of our builds. Put on one zero, their energies agreed within 0.13 meV per atom in nine of ten, but about one magnetic run in fifty ended in another state."}, "notes": ["A learned potential took the relaxation's first steps, and DFT finished it. No distortion of lower symmetry was looked for, except any that an order of spins or orbitals brings, so the crystal may be unstable against one.", "The values with spin–orbit coupling rest on a further run, with no atom moved. All the others leave it out.", "The hull is built from a list of measured and predicted phases of these elements, in the same method. Most of those were relaxed by a learned potential and then loosely by DFT, which in a few left the potential's cell as it was.", "In our tests the cohesive energies of 22 transition metals missed by 0.4 eV per atom on average, and a compound carries its elements' errors in proportion.", "The states at the Fermi level are averaged over about 0.1 eV.", "A label such as Ta1 counts that element's sites, in the structure's order.", "The formation energy is relative to hcp Hf, bcc Ta and N₂ molecules.", "Our list of phases has no other structure of this formula, so none was compared."], "values": {"formation_energy_eV_per_atom": -0.502, "energy_above_hull_meV_per_atom": 103, "cohesive_energy_eV_per_atom": 7.32, "band_gap_eV": 0.0, "states_at_fermi_level_per_eV_per_atom": 0.89, "unenhanced_sommerfeld_coefficient_mJ_per_K2_per_mol_of_atoms": 2.09, "density_g_per_cm3": 14.8, "volume_Å3_per_atom": 17.51, "magnetic_order": "none", "formation_energy_with_spin_orbit_eV_per_atom": -0.501, "band_gap_with_spin_orbit_eV": 0.0, "states_at_fermi_level_with_spin_orbit_per_eV_per_atom": 0.89, "dimensions_of_bonding": 3, "is_polar": false, "nearest_neighbours_Å": {"Hf–N": 2.33, "Ta–Ta": 2.72}, "neighbours": {"Hf": "2 N at 2.33 Å (143° apart), 6 Ta (2 at 2.94, 2 at 3.25 and 2 at 3.26 Å) and 8 Hf (4 at 3.26 and 4 at 3.34 Å)", "Ta1": "6 Ta at 2.72 Å and 6 Hf at 3.25 Å [icosahedron]", "Ta2": "6 Ta (3 at 2.72 and 3 at 2.98 Å) and 6 Hf (3 at 2.94 and 3 at 3.26 Å)", "N": "6 Hf at 2.33 Å [NHf₆ octahedron]"}, "lowest_mixture_of_other_formulas": [{"formula": "Hf3N", "space_group": "P6_322", "share_of_atoms": 0.571, "formation_energy_eV_per_atom": -1.051, "structure_is_from": "Alexandria"}, {"formula": "Ta", "space_group": "P-42_1m", "share_of_atoms": 0.429, "formation_energy_eV_per_atom": -0.01, "lies_below_the_elements_reference": true, "structure_is_from": "the Materials Project"}], "energy_above_that_mixture_meV_per_atom": 103}, "structure": {"origin_choice": 2, "cell": {"a": 12.516}, "sites": [["Hf", "48f", 0.4407, 0.125, 0.125], ["Ta", "16c", 0, 0, 0], ["Ta", "32e", 0.2092, 0.2092, 0.2092], ["N", "16d", 0.5, 0.5, 0.5]], "relaxed_in": "r²SCAN", "before_relaxation": {"source": "a guess, made by putting other elements into a known structure and scaling its cell", "space_group": "Fd-3m", "origin_choice": 2, "cell": {"a": 12.547}, "sites": [["Hf", "48f", 0.4373, 0.125, 0.125], ["Ta", "16c", 0, 0, 0], ["Ta", "32e", 0.2035, 0.2035, 0.2035], ["N", "16d", 0.5, 0.5, 0.5]]}}, "notes_on_the_results": {"notes": ["No lower state came from starting with parallel or opposed spins."]}, "run_times": {"relaxation_and_ground_state": ["The learned potential PET-MAD, first guess at the structure, which DFT may not use (28 atoms): 18 s on 4 vCPUs (AMD EPYC).", "r²SCAN single point, 9 runs (28 atoms): from 16 s (4×4×4 k-mesh, light settings) to 64 s (4×4×4 k-mesh, spin-polarised, light settings) on 4 vCPUs (Intel Xeon), summing to 6.3 min.", "r²SCAN single point, 9 runs: from 16 s (28 atoms, 6×6×6 k-mesh) to 2.0 min (28 atoms, 4×4×4 k-mesh, spin-polarised, light settings) on 16 vCPUs, summing to 6.8 min.", "r²SCAN relaxation (28 atoms, 5×5×5 k-mesh, 5 steps): 16 s on 16 vCPUs (Intel Xeon).", "r²SCAN single point with band energies (28 atoms, 5×5×5 k-mesh, bands at 32 k-points): 23 s on 16 vCPUs (Intel Xeon).", "r²SCAN single point with density of states (28 atoms, 4×4×4 k-mesh, 8×8×8 k-mesh for the density of states): 22 s on 16 vCPUs (Intel Xeon).", "r²SCAN+SOC single point with density of states (28 atoms, 4×4×4 k-mesh, 8×8×8 k-mesh for the density of states): 48 s on 16 vCPUs (AMD EPYC).", "Together these used 2.7 vCPU-hours."]}}